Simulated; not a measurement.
{"formula": "CdGeAs2", "space_group": "I-42d", "property": "point defect", "of": {"defect": "interstitial Ge"}, "method": {"name": "HSE06 supercell at one k-point, with the atoms held where r²SCAN+rVV10 left them after a search in PBEsol, and corrected for its size", "program": "VASP 6.6.1, with our DFT code for the band gap and the permittivities, and pydefect 0.10.1 for the correction", "known_error": "This sort of defect wasn't checked systematically, but donors' levels deeper than 0.1 eV were 0.3 eV from measured ones on average, and anion vacancies' 0.5 eV."}, "notes": ["A shallow level's depth isn't the hybrid's own, since the model takes its mass and permittivity from the study in r²SCAN."], "caution": "Some of these results are doubtful; see the notes after them.", "values": {"host_band_gap_eV": 0.52, "stable_charges": [2, 1, 0], "further_charges_may_be_stable": true, "transition_levels": [{"charges": "+2/+1", "above_valence_band_eV": 0.51, "below_conduction_band_eV": 0.01, "kind": "shallow donor"}, {"charges": "+1/0", "above_valence_band_eV": 0.52, "below_conduction_band_eV": 0.0, "kind": "shallow donor"}]}, "structure": {"cell": {"a": 5.957, "c": 11.236}, "sites": [["Cd", "4a", 0, 0, 0], ["Ge", "4b", 0, 0, 0.5], ["As", "8d", 0.2784, 0.25, 0.125]], "relaxed_in": "r²SCAN+rVV10", "starting_structure": "a calculated one from the Materials Project"}, "ground_state": {"method": "r²SCAN+rVV10", "program": "our DFT code", "energy_above_hull_meV_per_atom": 0, "magnetic_order": "none"}, "notes_on_the_results": {"notes": ["Charges from +4 to 0 were calculated, in a supercell of 48 atoms whose images lie 11.0 Å apart. There, at one mean-value k-point, away from Γ, VASP relaxed 19 defect structures with PBEsol, and then, with r²SCAN+rVV10, the best at each charge that the defect held. A relaxation stops, often at its first step in the second functional, once it is predicted to gain under 4 meV more in the first or 8 meV in the second, and that gain is counted. One that runs out of steps may have up to 50 meV left. The size correction (after Kumagai and Oba) uses a static permittivity of 15.2 to 15.7 by axis, from our DFT code's perturbation theory with r²SCAN. That functional gives this crystal a direct gap of only 0.18 eV, so the permittivity is a rough one, from a coarse k-mesh that avoids the points of high symmetry.", "VASP then ran HSE06 on three of the defect's structures and on the perfect cell, with the atoms held. Those are the states that were stable in r²SCAN or might become so, and the hybrid hasn't tested any other charge. The valence-band top is the perfect cell's highest level, moved by r²SCAN's step from its k-point to the true top, and the gap of 0.5 eV is HSE06's by our DFT code.", "As the Fermi level rises through the gap, the defect's charge goes from +2 to +1, then 0. (+2/+1) is shallow: no deeper state of its electron was found, and a hydrogen-like model with a calculated band mass of 0.055 free-electron masses binds it by roughly 0.013 eV. (+1/0) is shallow: no deeper state of its electron was found, and a hydrogen-like model with a calculated band mass of 0.055 free-electron masses binds it by under 0.01 eV. No negative state was found to be stable in the gap.", "Counting from the valence-band top, the study from r²SCAN+rVV10's energies, in the same gap, has (+2/+1) shallow, about 0.013 eV from the conduction-band bottom by a hydrogen-like model; (+1/0) shallow, under 0.01 eV from the conduction-band bottom by a hydrogen-like model.", "At a charge of +2, it has 2 Cd at 2.77 Å, 6 As at 2.79 to 3.13 Å and 2 Ge at 2.86 Å.", "No run was made at a negative charge, since the search stops where PBEsol shows no level of the defect's own for more electrons, so such a state isn't ruled out.", "Only its likeliest places were calculated, so a lower one may have been missed. With so narrow a gap in r²SCAN the bands are far from parabolic, so the band mass is rough, and so is a shallow level's depth. Only the nearest neighbours are listed, so longer bonds may be left out.", "The remaining notes are on the crystal's structure and ground state.", "In r²SCAN+rVV10, a gap as narrow as this crystal's is often half the real one, or less."]}, "run_times": {"this_property": ["Our DFT code, r²SCAN single point, 2 runs (8 atoms): 5 s (75 k-points) and 8 s (200 k-points) on 4 vCPUs (AMD EPYC).", "Our DFT code, r²SCAN single point with band energies, 4 runs (8 atoms): from 6 s (147 k-points, bands at 3 k-points) to 13 s (5×5×5 k-mesh, bands at 4 k-points) on 4 vCPUs (AMD EPYC), summing to 39 s.", "Our DFT code, HSE06 single point (8 atoms, 75 k-points): 23 s on 16 vCPUs (AMD EPYC).", "Our DFT code, HSE06 single point with band energies (8 atoms, 75 k-points, bands at 3 k-points): 57 s on 16 vCPUs (AMD EPYC).", "Our DFT code, r²SCAN DFPT permittivity and Born charges with their ground state (8 atoms, 75 k-points): 13 min on 4 vCPUs (AMD EPYC).", "Our DFT code, r²SCAN DFPT Γ-point phonons with their ground state (8 atoms, 75 k-points): 9.9 min on 16 vCPUs (AMD EPYC).", "pydefect, finite-size charge corrections, 20 runs: 2 s each on 4 vCPUs, summing to 40 s.", "Its runs, timed or not, include those on the perfect crystal, and the semilocal search for the defect's structures."]}}